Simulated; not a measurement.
{"formula": "MgTi5Co6", "space_group": "Immm", "property": "magnetocrystalline anisotropy and orbital moments", "method": {"name": "r²SCAN with spin–orbit coupling, in the projected form, by second variation, summed by tetrahedra, without the spins' canting", "program": "dft", "known_error": "On 20 ferromagnetic metals in our tests, given their measured structures and orders, it had the measured easy direction for 16 and the anisotropy constant within a factor of two for 10, but another order can reverse its sign. r²SCAN has no unique form for spins that can tilt. On 60 random magnets with small cells, in the DFT code but with smearing, older PAW data and coarser k-meshes, the spin–orbit part in its multicollinear form, which we trust less, differed from the projected form's by a median of 21%, and had the other sign for 6."}, "notes": ["The anisotropy is for 0 K, and includes the dipolar energy. We haven't tested the orbital moments against measurements.", "An element's sites are numbered as they come in the structure.", "The remaining notes are on the crystal's structure and ground state.", "r²SCAN can give a metal moments that are too large, or that the real one lacks, and can choose the wrong order."], "caution": "Some of these results are doubtful; see the notes after them.", "values": {"anisotropy_constant_MJ_per_m3": 0.0029, "anisotropy_energy_meV_per_magnetic_atom": 0.0005, "easy_axis": "c", "hard_axis": "b", "direction_is_clear_of_the_k_point_error": false, "spin_magnetisation_T": 0.29, "orbital_moments_μB": {"spins along c": {"Ti1": -0.013, "Ti2": -0.014, "Ti3": -0.013, "Co1": 0.036, "Co2": 0.041}, "spins along a": {"Ti1": -0.012, "Ti2": -0.013, "Ti3": -0.013, "Co1": 0.041, "Co2": 0.039}}}, "structure": {"cell": {"a": 4.222, "b": 5.98, "c": 12.658}, "sites": [["Mg", "2a", 0, 0, 0], ["Ti", "2d", 0.5, 0, 0.5], ["Ti", "4i", 0, 0, 0.3327], ["Ti", "4j", 0.5, 0, 0.1626], ["Co", "4h", 0, 0.2355, 0.5], ["Co", "8l", 0, 0.2575, 0.1721]], "relaxed_in": "r²SCAN", "starting_structure": "a calculated one from the Alexandria database"}, "ground_state": {"method": "r²SCAN", "program": "dft", "energy_above_hull_meV_per_atom": 0, "magnetic_order": "ferromagnetic"}, "notes_on_the_results": {"notes": ["Spin–orbit coupling is added to the collinear state by second variation. In r²SCAN the spin moments within atomic spheres are Mg −0.06, Ti1 −0.36, Ti2 −0.38, Ti3 −0.38, Co1 1.25, Co2 1.30 μB. The magnetic atoms are taken to be those of Co1 and Co2.", "The easiest direction comes out as c. Spins along a cost 0.0005 meV per magnetic atom more, and along b, the hardest, 0.0020. The barrier between the first two is K = 0.0029 MJ/m³, to within about 0.0019 from the k-points and how they are summed. K is too near its error, so which direction is easier isn't settled.", "In meV per magnetic atom, the energy along a less that along c is made of +0.0005 from spin–orbit coupling in second variation with smearing, +0.0000 from removing the smearing and +0.0000 from the dipolar fields between the atoms (without a sample's shape). Half the change in each element's spin–orbit energy is Mg +0.0000, Ti +0.0010, Co −0.0004. That splits what two elements cause together equally between them, and would add up to the first part if second order were exact.", "Orbital moments are means over a site's atoms, projected on orthogonalised (Löwdin) atomic orbitals, in second variation, and positive where parallel to the atom's spin.", "The anisotropy field 2|K|/M would be 0.0246 T and the hardness 0.21, but no field, magnetic hardness or energy product is given as a value, since K's sign isn't settled.", "The dipolar part is summed over the spin density of the run without spin–orbit coupling. It leaves out each atom's field on itself, taking an atom to be all the points that lie nearest to it. With touching spheres as the atoms, it would be −0.0001 meV per magnetic atom, in place of +0.0000.", "In its projected form, r²SCAN sees the spin density only along the direction that is being tested, so a tilt of the spins away from that direction has no exchange field. Symmetry lets the spins cant when they lie along some of these directions. The projected form leaves out the energy of that canting, which can exceed the whole anisotropy, and reverse its sign.", "The finest k-mesh has 1,944 points. The directions' energies are summed on it by tetrahedra, which have no smearing but converge more slowly with the k-mesh. The density, the spin and orbital moments and the elements' shares have a Gaussian smearing of 0.1 eV. The PAW data and the cutoff, of 561 eV, are the defaults of the DFT code."]}, "run_times": {"this_property": ["r²SCAN single point (12 atoms, 243 k-points, spin-polarised): 29 s on 4 vCPUs (Intel Xeon).", "NumPy and SciPy, dipolar sum over the spin density: 5 s on 4 vCPUs (Intel Xeon).", "r²SCAN single point with force-theorem magnetic anisotropy, continued from the converged state (12 atoms, 243 k-points, 1,944-point k-mesh for the non-self-consistent bands, spin-polarised): 5.5 min on 4 vCPUs (Intel Xeon).", "Together these used 24 vCPU-minutes."]}}